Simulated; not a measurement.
{"formula": "CrCo7", "space_group": "P-6m2", "property": "Bader charges", "method": {"name": "r²SCAN, with Bader's analysis of the density", "program": "our DFT code", "known_error": "In our tests on over 100 crystals, our DFT code's and VASP's mean charges of an element differed by 0.01 e in the median, and by about 0.3 e at most, in perchlorates, where our DFT code's match a calculation with all the electrons."}, "notes": ["Sites are numbered by element in the order of the structure's list, and are given only where an element's atoms differ by 0.05 e or more.", "A Bader charge is not an oxidation state: in a salt it's usually smaller, and in an alloy it also counts how the atoms share the space.", "Our own script averages the atoms' charges, and gives any maximum of the density on a bond between two like atoms of a non-metal or metalloid to those atoms.", "Electrons between the atoms, as in an electride, count as an atom's unless the density has a maximum there.", "The remaining notes are on the crystal's structure and ground state.", "r²SCAN puts the magnetic metals Cr, Fe and Co too low in energy beside many of their compounds, so one that has been made can seem unstable, most of all where that element is among its competing phases.", "r²SCAN can give a metal moments that are too large, or that the real one lacks, and can choose the wrong order."], "values": {"mean_charges_e": {"Cr": 0.74, "Co": -0.11}, "charges_of_unlike_sites_e": {"Co1": 0.05, "Co2": -0.13, "Co3": -0.13}, "mean_basin_volumes_Å3": {"Cr": 9.8, "Co": 11.0}}, "structure": {"cell": {"a": 5.002, "c": 4.01}, "sites": [["Cr", "1a", 0, 0, 0], ["Co", "1d", "1/3", "2/3", 0.5], ["Co", "3j", 0.5003, 0.4997, 0], ["Co", "3k", 0.8298, 0.1702, 0.5]], "relaxed_in": "r²SCAN", "starting_structure": "a calculated one from the Alexandria database"}, "ground_state": {"method": "r²SCAN", "program": "our DFT code", "energy_above_hull_meV_per_atom": 108, "magnetic_order": "ferrimagnetic"}, "run_times": {"this_property": ["Our DFT code, r²SCAN single point with Bader charges (8 atoms, 1,200 k-points, spin-polarised): 2.1 min on 4 vCPUs (AMD EPYC)."]}}